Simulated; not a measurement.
{"formula": "TiNb3S6", "space_group": "P6_322", "property": "vacancy", "of": {"defect": "Ti vacancy", "charge": 0}, "method": {"name": "r²SCAN supercell, relaxed in a fixed cell", "program": "dft", "known_error": "In 25 pure metals the vacancy's energy was 0.3 eV from the measured one on average and up to 1.1 eV off; no alloy or metallic compound was checked, and of magnetic compounds only two oxides, whose O vacancies were 0.3 and 0.9 eV too high."}, "notes": ["The remaining notes are on the crystal's structure and ground state.", "r²SCAN can give a metal moments that are too large, or that the real one lacks, and can choose the wrong order."], "caution": "The crystal's structure or ground state is in some doubt; see the notes after the results.", "values": {"formation_energy_with_its_atom_put_in_its_element_eV": null, "element_as": null, "change_of_net_moment_muB": null}, "structure": {"cell": {"a": 5.794, "c": 12.528}, "sites": [["Ti", "2c", "1/3", "2/3", 0.25], ["Nb", "2a", 0, 0, 0], ["Nb", "4f", "1/3", "2/3", 0.5021], ["S", "12i", 0.0024, 0.334, 0.1255]], "relaxed_in": "r²SCAN", "starting_structure": "a calculated one from the Materials Project"}, "ground_state": {"method": "r²SCAN", "program": "dft", "energy_above_hull_meV_per_atom": 0, "magnetic_order": "ferromagnetic", "kind_of_order_is_decided_in_this_method": false}, "notes_on_the_results": {"notes": ["Its energy isn't settled. It seems to shift the Fermi level of so small a supercell, which can make its energy far too high. In a supercell of 60 atoms that repeats every 10.0 Å, the calculation gave 3.22 eV for the vacancy, against ω-Ti (space group P6/mmm, lower in r²SCAN than its usual form). The cell's net moment changed by −2.65 μB. A lone vacancy's energy in this crystal may be very different, so nothing here counts as a value. A learned potential (PET-OMat) gave DFT its first guess.", "The remaining notes are on the crystal's structure and ground state.", "The magnetic order is undecided, since the lowest states are too close to rank with confidence.", "The ground state's bands, in r²SCAN, touch or overlap only slightly, and that functional can close a real gap."]}, "run_times": {"this_property": ["The learned potential PET-OMat, relaxations of a supercell with a vacancy (59 atoms, 1 defect position): 20 s on 16 vCPUs (Intel Xeon).", "r²SCAN relaxation in a fixed cell, 2 runs (16 k-points, spin-polarised): 2.0 min (59 atoms, 5 steps) and 2.1 min (60 atoms, 4 steps) on 16 vCPUs (AMD EPYC).", "r²SCAN single point, 3 runs (spin-polarised): from 65 s (20 atoms, 432 k-points) to 8.1 min (59 atoms, 144 k-points) on 16 vCPUs (AMD EPYC), summing to 11 min.", "r²SCAN single point (20 atoms, 48 k-points, spin-polarised): 46 s on 4 vCPUs (AMD EPYC).", "Together these used 4.0 vCPU-hours.", "Its runs, timed or not, include those on the perfect crystal, but not any shared ones behind its element's energy."]}}